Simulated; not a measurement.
{"formula": "CoGa2O4", "space_group": "Imma", "property": "relaxed structure and ground state", "method": {"name": "LAK", "program": "VASP 6.6.1", "in_general": "The crystal is relaxed with density functional theory in VASP, a plane-wave PAW code, using LAK, a meta-GGA functional, with spin. DFT starts from a learned potential's guess (PET-MAD or PET-OMat) where that lies near the starting structure, and from the starting structure too where the guess goes far. A few collinear magnetic orders are tried wherever a moment survives, and the relaxation keeps the starting symmetry unless such an order lowers it. All this is at 0 K, for perfectly ordered crystals, without zero-point energy, spin–orbit coupling, a Hubbard U or long-range dispersion forces. VASP gives the energies, forces and stresses, and our own optimiser moves the atoms and the cell, with the stress corrected for the finite cutoff.", "caveats": ["The real crystal is a cubic spinel with somewhat over half its Co on octahedral sites, mixed with Ga, and the rest on tetrahedral ones. This is an ordered model with all of it on octahedral sites, in Imma, whose a and b axes lie at 45° to the cube's."]}, "structure": {"cell": {"a": 5.837, "b": 5.983, "c": 8.456}, "sites": [["Co", "4c", 0.25, 0.25, 0.25], ["Ga", "4a", 0, 0, 0], ["Ga", "4e", 0, 0.25, 0.6347], ["O", "8h", 0, 0.005, 0.2348], ["O", "8i", 0.2348, 0.25, 0.9977]], "relaxed_in": "LAK", "starting_structure": "a calculated one from the Alexandria database", "before_relaxation": {"space_group": "Imma", "cell": {"a": 5.86, "b": 6.003, "c": 8.452}, "sites": [["Co", "4c", 0.25, 0.25, 0.25], ["Ga", "4a", 0, 0, 0], ["Ga", "4e", 0, 0.25, 0.6348], ["O", "8h", 0, 0.0065, 0.2361], ["O", "8i", 0.2352, 0.25, 0.9984]]}}, "values": {"volume_Å3_per_atom": 10.55, "density_g_per_cm3": 5.9, "formation_energy_eV_per_atom": -1.912, "band_gap_eV": 0.71, "least_direct_gap_eV": 0.71, "magnetic_order": "antiferromagnetic", "net_spin_moment_μB_per_formula_unit": 0.0, "largest_atomic_spin_moment_μB": 2.59}, "notes_on_the_results": {"notes": ["Relaxed CoGa₂O₄: space group Imma, 14 atoms in the primitive cell, 10.55 Å³ per atom, 5.90 g/cm³", "Neighbours: Co has 6 O (4 at 2.07 and 2 at 2.14 Å) [CoO₆ octahedron, angles 85 to 95°]. Ga1 has 6 O (2 at 1.99 and 4 at 2.03 Å) [GaO₆ octahedron, angles 85 to 95°]. Ga2 has 4 O (2 at 1.88 and 2 at 1.91 Å) [GaO₄ tetrahedron]. O1 has 2 Ga at 1.88 and 1.99 Å and 2 Co at 2.07 Å. O2 has 3 Ga (1 at 1.91 and 2 at 2.03 Å) and 1 Co at 2.14 Å. The shortest Co–Co distance is 2.92 Å, Co–Ga 2.97 Å and Ga–Ga 2.99 Å.", "Formation energy: −1.912 eV per atom, from ferromagnetic fcc Co (space group Fm-3m; LAK puts this form 66 meV per atom lower than hcp Co), α-Ga (space group Cmce) and O₂ molecules.", "Magnetism: antiferromagnetic, with no net moment. Spins are parallel out to 2.92 Å, and opposed in all of the Co–Co pairs at 5.18 Å and in none at 5.84 Å. The spins form alternating (001) layers, 4.2 Å apart. The moments within atomic spheres, whose radii are about 0.4 of each atom's shortest bond and so grow with it, are Co ±2.59, O1 ±0.10, O2 ±0.03 μB.", "This is the lowest state found from nine collinear starts. On the structure relaxed from parallel spins, rougher runs with fewer k-points give the states these energies in meV per Co, by the share of Co–Co pairs that are opposed: this order (none at 2.92 Å and all at 5.17 Å), −9.1; none at 2.92 Å and half at 5.17 Å, −4.0; parallel, 0; half at 2.92 Å and half at 5.17 Å, +35; all at 2.92 Å and none at 5.17 Å, +110. With each relaxed and with the full k-points, this state lies 7.4 meV per Co below parallel spins. The list leaves out further states, from +111 up.", "Band gap (LAK): 0.71 eV, direct. That is in the zone of the magnetic cell, which is twice as large as the crystal's primitive cell and folds its bands."]}, "run_times": {"this_calculation": ["The learned potential PET-OMat, first guess at the structure, which DFT may not use (14 atoms): 7 s on 4 vCPUs (AMD EPYC).", "VASP, LAK single point, 7 runs (light settings): from 3.0 min (14 atoms, 4×4×4 k-mesh) to 35 min (28 atoms, 36 k-points, spin-polarised) on 4 vCPUs (Intel Xeon), summing to 92 min.", "VASP, LAK single point, 7 runs (spin-polarised): from 8.9 min (28 atoms, 32 k-points, light settings) to 34 min (28 atoms, 64 k-points) on 16 vCPUs, summing to 2.0 h.", "The learned potential PET-OMat, finite-difference Hessian to precondition DFT's relaxation, 2 runs: 13 s (14 atoms) and 14 s (28 atoms) on 4 vCPUs (AMD EPYC).", "VASP, LAK relaxation, 2 runs (spin-polarised, 4 steps): 13 min (14 atoms, 4×4×4 k-mesh) and 47 min (28 atoms, 36 k-points) on 16 vCPUs.", "VASP, LAK single point with band energies (28 atoms, 64 k-points, bands at 111 k-points, spin-polarised): 53 min on 16 vCPUs (AMD EPYC).", "Together these used 69 vCPU-hours."]}}